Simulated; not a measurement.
{"property": "core-level binding energies and their shifts (XPS)", "surface": "hydroxylated α-Al₂O₃(0001), with 15.3 bridging OH per nm²", "species": "benzaldehyde (benzaldehyde), adsorbed whole. No atom of it is within bonding distance of the surface. It accepts 2 hydrogen bonds.", "structure_from": "r²SCAN+rVV10 in our DFT code relaxed it, after a search with a learned potential. It's the lowest structure found in which the adsorbate stays whole, and its reactions, which may lead lower, weren't searched for. In that functional it lies at -0.86 eV from the clean slab and the free adsorbate.", "series": ["Core levels after adsorption of aldehydes and ketones on hydroxylated α-Al₂O₃(0001), with 15.3 bridging OH per nm², changing the groups on the carbonyl", "Core levels after adsorption of substituted benzenes on hydroxylated α-Al₂O₃(0001), with 15.3 bridging OH per nm², changing the substituent", "Core levels after adsorption of benzaldehyde on hydroxylated crystalline oxides, changing the oxide", "Core levels after adsorption of benzaldehyde on the metals, nitrides and oxides that meet in selective deposition, changing the surface"], "slab": "The slab was cut from the bulk crystal, with 4 Al–O₃–Al layers, of which the lowest is held. Each outer Al was replaced by three H. Its back is bare and relaxed. Here its cell has 49 Al, 85 O, 27 H and 7 C in all, on 1.37 nm², which makes 0.73 of the added species per nm².", "definition": "A binding energy is the energy that takes one electron out of that atom's core shell, with the other electrons relaxed and the nuclei held, as in the main line of an X-ray photoelectron spectrum (XPS). It counts from the clean face's vacuum level, with the substrate's own lines held where they are on the clean face, as spectra are aligned in practice. A measured spectrum counts from the sample's Fermi level, and so lies several eV lower, so it's the distances between the lines here, the substrate's included, that compare with one. A shift is this line less the other, so that a positive one is a higher binding energy. Its initial-state part is the change in the depth of the shell's Kohn–Sham level without a hole, and its final-state part is the rest, which is negative where the hole is better screened. Satellites, multiplets and vibrations are left out.", "method": "Plane-wave PAW DFT in VASP 6.6.1, in r²SCAN, HSE06 and PBEsol, all on that one structure, with a cutoff of 450 eV, real-space projectors, Gaussian smearing of 0.05 eV, the Γ point, and the Coulomb kernel cut off across the vacuum. The PAW files are Al_GW, O, H and C. Each energy is the difference of two self-consistent total energies, with and without the hole (ΔSCF). The hole is spherical and has no spin, and the rest of the core is frozen. The runs have no spin. The electron leaves the slab. Our own classical correction turns the thin slab, with a hole in every cell, into a thick solid with one hole. It treats the hole as a charge in a layered dielectric (after Komsa and Pasquarello, Phys. Rev. Lett. 110, 095505, 2013), whose permittivity is the slab's own answer to a field in r²SCAN. With a hole the bands' fillings are held, with few or no empty bands, so VASP's warnings of too few bands and of their order are expected. The energy is minimised until a step gains under 3 meV, or for at most 16 steps (twice, if those still gain over 30), in PBEsol from the ground state's orbitals, and then in each other functional from the last one's. That aims at the state which grows out of the ground state, though where the hole pulls an empty level down, electrons can drift into it. Charges are Bader's, from critic2, and count the hole's own. They're only a rough guide to a shift, since a hole makes its atom's basin swell, and the border between two atoms of one element moves easily. So a species' gain of Bader electrons overstates what the hole draws from the slab, most of all where its atom is bonded to the surface. A bond here is a distance within about 0.4 Å of the sum of two covalent radii.", "scale": "The calculation gives only differences, so each functional is made to match one measured line of each element, which no shift depends on: O 1s at 539.9 eV in H2O gas (as given by Ozaki et al., 2016); C 1s at 290.84 eV in CH4 gas (as given by Wang and Chong, 2025); Al 2p3/2 at 72.7 eV from the Fermi level in aluminium (as given by Preobrajenski et al., 2021), with HSE06 made to match r²SCAN on AlCl3 gas instead. ", "known_errors": "Our lab check was on OH, water and small molecules on oxides, half of them on TiO₂. r²SCAN missed 14 measured shifts between two lines of one element in one sample by 0.30 eV on average, or 11% of their mean size (HSE06 by 0.31 eV and PBEsol by 0.29 eV), and by 1.1 at most, and had the right sign in 14 of the 14 of 0.2 eV or more. It missed 4 distances between lines of unlike elements by 0.34 eV on average, or 0.16% (HSE06 by 0.26 eV and PBEsol by 0.53 eV), and by 0.5 at most. That met our own marks. It had no case like this one, with such a species on this sort of substrate, so these values' errors may be larger. The scale of Al is set in a metallic crystal, and carries over to other materials less well. On such scales r²SCAN's binding energies of gases were off from measurements by -0.1 to +0.1 eV for Sn, -1.2 to -0.3 eV for Ti, -1.1 to -0.3 eV for Cr, +0.3 to +0.4 eV for Fe and +0.2 to +0.9 eV for Co (at most 0.3%), and no other element was tested. A distance between such a line and another element's has that error too, and shifts between like compounds should be surer. On the molecules by which we chose the PAW files, r²SCAN's shifts differed on average from those of all-electron PySCF, whose whole core relaxes, by 0.03 eV for O (2%; 8 molecules; 0.05 eV in the final-state part alone), 0.05 eV for C (1%; 10 molecules; 0.03 eV in the final-state part alone) and 0.15 eV for Al (6%; 6 molecules; 0.09 eV in the final-state part alone). In tests on a few insulators and semiconductors, a line moved by 0.03 eV on average and 0.16 at most with the holes twice as far apart, at the same coverage (21 holes, in PBEsol); by 0.03 eV on average and 0.10 at most with a thicker slab (9 holes, in PBEsol); by 0.01 eV on average and 0.08 at most with a finer k-mesh (15 holes, in PBEsol); by 0.03 eV on average and 0.13 at most with a cutoff of 600 eV and exact projectors (9 holes, in r²SCAN). Between our thin slabs of one compound, the distance of the substrate's own lines from each other varies by up to about 0.4 eV (0.7 in SrTiO₃). No shift of a surface species from a free molecule was checked against measurements, and such a one also has the error of the face's vacuum level. The lines are for this coverage, and include the field of the species in the other cells. In three PBEsol tests outside metals, a quarter of the coverage moved a line by 0.14 to 0.37 eV, or 14 to 27% of the species' change to the vacuum level. A line also depends on its structure: bonds 0.02 Å shorter moved one molecule's Hf 4f by 0.22 eV.", "substrate": {"about": "Its own lines are of a hole on one atom near the clean slab's middle, which is only 4 Å under its outermost atoms, moved by their initial-state shifts to the mean of that element's atoms there.", "binding_energy_eV": {"Al 2p3/2": {"r²SCAN": 77.52, "HSE06": 77.42, "PBEsol": 77.28}, "O 1s": {"r²SCAN": 534.24, "HSE06": 534.16, "PBEsol": 534.34}}, "standard_deviation_of_those_atoms'_levels_in_r²SCAN_eV": {"Al": 0.13, "O": 0.04}, "electronic_permittivity_in_the_slab's_middle_in_r²SCAN": 3.1, "change_of_the_vacuum_level_from_the_clean_face's_in_r²SCAN_eV": 0.05}, "lines": [{"line": "O 1s", "atom": "O1", "which_is": "O in benzaldehyde (which has no bond to the surface), bonded to C", "atoms_like_it_with_itself": 1, "bond_lengths_ang": {"C": [1.22]}, "hydrogen_bonds": ["accepted from O, 1.93 Å from the H", "accepted from O, 2.09 Å from the H"], "height_over_the_clean_face's_outermost_heavy_atom_ang": 2.5, "doubt": "Its energy was slow to settle, probably as electrons drifted into a level that the hole pulls down. So every functional's value may include some or all of that transfer, and a measured line may be split, or lie higher. ", "binding_energy_eV": {"r²SCAN": 536.29, "HSE06": 536.39, "PBEsol": 536.33}, "shifts": [{"from": "the substrate's own line", "eV": {"r²SCAN": 2.05, "HSE06": 2.23, "PBEsol": 1.99}, "initial-state_part_in_r²SCAN_eV": 2.14, "final-state_part_in_r²SCAN_eV": -0.09}, {"from": "free benzaldehyde's O bonded to C", "eV": {"r²SCAN": -1.11, "HSE06": -1.01, "PBEsol": -1.17}, "initial-state_part_in_r²SCAN_eV": 0.01, "final-state_part_in_r²SCAN_eV": -1.12}], "in_r²SCAN": {"bader_charge_without_and_with_the_hole_e": [-1.18, -0.71], "species'_gain_of_bader_electrons_with_the_hole": 0.25, "correction_for_the_hole's_images_already_included_eV": 2.45}}, {"line": "C 1s", "atom": "C2", "which_is": "C in benzaldehyde (which has no bond to the surface), bonded to H, O and C", "atoms_like_it_with_itself": 1, "bond_lengths_ang": {"H": [1.11], "O": [1.22], "C": [1.47]}, "height_over_the_clean_face's_outermost_heavy_atom_ang": 2.6, "rerun": "So r²SCAN and HSE06 were run again from r²SCAN's own ground state, which stops sooner, with less of that transfer, and those are the values here. Where a transfer is real, the first value may be the better one. PBEsol's correction for the images takes the new dipole too. At first r²SCAN gave 291.47 eV.", "doubt": "Its energy was slow to settle, probably as electrons drifted into a level that the hole pulls down. So every functional's value may include some or all of that transfer, and a measured line may be split, or lie higher. ", "binding_energy_eV": {"r²SCAN": 291.79, "HSE06": 292.1, "PBEsol": 291.58}, "shifts": [{"from": "free benzaldehyde's C bonded to H, O and C", "eV": {"r²SCAN": -1.25, "HSE06": -1.14, "PBEsol": -1.4}, "initial-state_part_in_r²SCAN_eV": 0.06, "final-state_part_in_r²SCAN_eV": -1.31}], "in_r²SCAN": {"bader_charge_without_and_with_the_hole_e": [1.0, -0.15], "species'_gain_of_bader_electrons_with_the_hole": 0.35, "correction_for_the_hole's_images_already_included_eV": 2.42}}, {"line": "C 1s", "atom": "C3", "which_is": "C in benzaldehyde (which has no bond to the surface), bonded to 3 C", "atoms_like_it_with_itself": 1, "bond_lengths_ang": {"C": [1.4, 1.4, 1.47]}, "height_over_the_clean_face's_outermost_heavy_atom_ang": 2.9, "doubt": "Its energy was slow to settle, probably as electrons drifted into a level that the hole pulls down. So every functional's value may include some or all of that transfer, and a measured line may be split, or lie higher. ", "binding_energy_eV": {"r²SCAN": 289.74, "HSE06": 289.82, "PBEsol": 289.77}, "shifts": [{"from": "free benzaldehyde's C bonded to 3 C", "eV": {"r²SCAN": -1.05, "HSE06": -1.01, "PBEsol": -1.12}, "initial-state_part_in_r²SCAN_eV": -0.15, "final-state_part_in_r²SCAN_eV": -0.9}], "in_r²SCAN": {"bader_charge_without_and_with_the_hole_e": [0.07, -1.24], "species'_gain_of_bader_electrons_with_the_hole": 0.14, "correction_for_the_hole's_images_already_included_eV": 2.57}}, {"line": "C 1s", "atom": "C4", "which_is": "C in benzaldehyde (which has no bond to the surface), bonded to H and 2 C", "atoms_like_it_with_itself": 5, "bond_lengths_ang": {"H": [1.08], "C": [1.39, 1.4]}, "height_over_the_clean_face's_outermost_heavy_atom_ang": 3.0, "doubt": "Its energy was slow to settle, probably as electrons drifted into a level that the hole pulls down. So every functional's value may include some or all of that transfer, and a measured line may be split, or lie higher. ", "binding_energy_eV": {"r²SCAN": 289.6, "HSE06": 289.71, "PBEsol": 289.61}, "shifts": [{"from": "free benzaldehyde's C bonded to H and 2 C (the one at 290.63 eV in r²SCAN, 1.38 and 1.40 Å from its heavy neighbours)", "eV": {"r²SCAN": -1.04, "HSE06": -0.98, "PBEsol": -1.11}, "initial-state_part_in_r²SCAN_eV": -0.1, "final-state_part_in_r²SCAN_eV": -0.94}], "in_r²SCAN": {"bader_charge_without_and_with_the_hole_e": [0.02, -1.22], "species'_gain_of_bader_electrons_with_the_hole": 0.15, "range_of_the_like_atoms'_initial-state_shifts_from_this_one_eV": [-0.03, 0.11], "correction_for_the_hole's_images_already_included_eV": 2.57}}], "agreement_of_the_functionals": {"shifts_whose_sign_they_agree_on": 5, "shifts_whose_sign_they_disagree_on": 0, "their_mean_span": "0.18 eV, or 14% of the shifts' mean size"}, "clean_face's_top_atoms'_binding_energies_in_r²SCAN_eV": ["O bonded to H and 2 Al, 0.0 Å deep: 535.89", "O bonded to 4 Al, 2.2 Å deep: 534.48"], "structure": {"about": "In Å, with z along the outward normal. The atoms with lines are numbered, and the rest of the species and the slab's nearest atoms follow.", "cell_ang": [[12.576, 0.0, 0.0], [-6.288, 10.891, 0.0], [0.0, 0.0, 21.0]], "atoms": ["O1 0.00 0.00 0.00", "C2 0.99 -0.70 0.11", "C3 0.96 -2.14 0.38", "C4 -0.26 -2.81 0.52", "C -0.28 -4.18 0.72", "C 0.92 -4.89 0.77", "C 2.14 -4.23 0.63", "C 2.16 -2.85 0.43", "H 2.01 -0.26 0.04", "H -1.18 -2.24 0.47", "H -1.22 -4.70 0.82", "H 0.91 -5.96 0.91", "H 3.06 -4.79 0.64", "H 3.09 -2.33 0.28", "H 0.06 1.02 -1.63", "H -0.92 -0.89 -1.65", "H 1.17 -3.73 -1.69", "H 2.28 -0.19 -2.50", "O 1.53 -0.80 -2.52", "H 0.01 -5.60 -1.66", "O 3.48 -2.67 -2.50", "O -0.14 1.23 -2.56", "H 3.91 -3.51 -2.29", "O -1.04 -1.23 -2.54", "H 4.65 -0.68 -1.71", "H 2.69 2.15 -1.65", "H -3.30 -2.18 -1.70", "H 3.22 -5.05 -2.47", "H -1.34 -3.29 -2.47", "O 0.81 -3.47 -2.54", "O 2.39 -5.52 -2.49", "O 2.54 1.89 -2.56", "H 5.61 -5.25 -1.69", "O 4.36 -0.30 -2.55", "H 3.88 4.04 -1.70", "O -2.08 -3.91 -2.50"]}, "run_times": ["the ground state of a slab in VASP, in PBEsol and then r²SCAN and then HSE06, with its answer to a field (168 atoms): 1,175 s on 16 vCPUs (Intel Xeon).", "a core hole of a slab in VASP, in PBEsol and then r²SCAN and then HSE06, 4 runs (168 atoms): 1,487 to 2,274 s each on 16 vCPUs (AMD EPYC, Intel Xeon).", "a core hole of a slab in VASP, in r²SCAN and then HSE06 (168 atoms): 1,665 s on 16 vCPUs (Intel Xeon)."]}